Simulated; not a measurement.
{"formula": "CdAs2", "space_group": "I4_122", "property": "phonon-limited carrier mobility", "of": {"carriers": "electrons"}, "method": {"name": "Iterated Boltzmann equation with all phonons and electron–phonon matrix elements in PBEsol at the structure given, dipoles and quadrupoles included, on bands that our own script fitted to HSE06's, with spin–orbit coupling in the bands but not in the permittivities", "program": "ABINIT 10.8.3, and our DFT code for HSE06's bands", "known_error": "It leaves out defects, dopants and two-phonon scattering, and in our tests on ten mobilities it gave 0.7 to 3.2 times the measured value, and typically 1.7 times."}, "notes": ["The conductivity mass is the harmonic mean over three axes.", "Values without an axis are means over directions.", "The acoustic phonons' share is that of the resistivity's mean over directions, on the coarser mesh of wavevectors."], "caution": "The crystal's structure or ground state is in some doubt; see the notes after the results.", "values": {"drift_mobility_300K_cm2_per_V_s": 400, "drift_mobility_by_axis_300K_cm2_per_V_s": {"a": 250, "c": 720}, "weighted_mobility_300K_cm2_per_V_s": 65, "diffusion_coefficient_300K_cm2_per_s": 10, "momentum_relaxation_time_300K_fs": 52, "acoustic_branches_share_of_resistance_to_nearest_5_percent": 10, "conductivity_mass_300K_in_electron_masses": 0.23, "conductivity_mass_by_axis_300K_in_electron_masses": {"a": 0.5, "c": 0.11}, "density_of_states_mass_of_all_valleys_300K_in_electron_masses": 0.29, "effective_density_of_states_300K_1e19_per_cm3": 0.4, "modelled_seebeck_coefficient_at_1e18_per_cm3_300K_microvolt_per_K": -340, "modelled_highest_power_factor_300K_microwatt_per_cm_K2": 17, "electronic_permittivity": 13.2, "static_permittivity": 19.3, "highest_phonon_energy_meV": 32}, "structure": {"cell": {"a": 7.98, "c": 4.693}, "sites": [["Cd", "4a", 0, 0, 0], ["As", "8f", 0.4397, 0.25, 0.125]], "relaxed_in": "r²SCAN+rVV10", "starting_structure": "a calculated one from the Materials Project"}, "measured": ["The measured electron mass is 0.15 mₑ, along c, longitudinal, by cyclotron resonance, on a single crystal (quoted by Basalaev et al., 2017).", "The measured electron mass is 0.58 mₑ, in the basal plane, transverse to the c axis, by cyclotron resonance, on a single crystal (quoted by Basalaev et al., 2017)."], "ground_state": {"method": "r²SCAN+rVV10", "program": "our DFT code", "energy_above_hull_meV_per_atom": 0, "magnetic_order": "none"}, "notes_on_the_results": {"notes": ["The electrons lie in one valley at Γ. The band's next minimum is 0.09 eV further from the gap, in two valleys near k = (0, 0, 0.66) in the cell's reciprocal vectors. HSE06 can misplace one valley against another by 0.1 eV, which could change the mobility severalfold. The valleys' places and number are PBEsol's.", "The permittivities are PBEsol's, with its gap widened by 0.71 eV, as much as HSE06 widens it between PBEsol's edges. 1/ε∞ − 1/ε₀, together with the polar phonons' energy, sets how strongly those of long wavelength scatter. At shorter wavelengths the scattering keeps more of PBEsol's own screening.", "The Seebeck coefficient and the power factor are from a model with these carriers alone, in which the conductivity is a power of the energy, fitted to the Boltzmann equation's solution. The power factor is the highest within the doping that the model covers, at about 10¹⁹ per cm³. The power factor is still rising there, but the model covers no higher doping. The model leaves out scattering by dopants, screening by their carriers, and phonon drag. In our tests on 19 samples of seven crystals, within the doping that it covers, it gave 0.3 to 1.4 times the measured Seebeck coefficients, and typically 0.8 times. It gave 1.2 to 6 times four measured power factors. With a third as many wavevectors the power factor is 21% higher.", "With PBEsol's own bands (conductivity mass 0.19 mₑ) and electronic permittivity (16.5), the mobility would be about 2.9 times as high. With a third as many wavevectors for the carriers, the mobility changes by under 2%. That is for the mean. The coarser mesh gives 290 in the basal plane and 650 along c.", "The remaining notes are on the crystal's structure and ground state.", "At its size, the gap in r²SCAN+rVV10 is typically 20 to 40% too narrow, by our tests, and can be under half the real one."]}, "run_times": {"this_property": ["ABINIT, PBEsol search for band valleys with its ground state (6 atoms, bands with spin–orbit coupling): 16 min on 32 vCPUs (AMD EPYC).", "ABINIT, PBEsol DFPT electron–phonon coupling with its ground state and iterative Boltzmann mobilities (6 atoms, 4×4×4 q-mesh, k-meshes up to 56×56×56 near the band edge, bands with spin–orbit coupling): 2.7 h on 60 vCPUs (Intel Xeon)."]}}